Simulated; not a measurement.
{"formula": "Ca3Mg4In4", "space_group": "Immm", "property": "plasma frequency and Fermi velocity", "method": {"name": "r²SCAN", "program": "The DFT code and BoltzTraP2 26.3.1", "known_error": "In our tests on 28 metals, its plasma frequencies missed the measured ones by 13% in the median and were mostly too high, most of all in the magnets Fe and FeSn, at 1.7 and 2.6 times the measured."}, "notes": ["BoltzTraP2 interpolated the bands from 2189 irreducible k-points. The sums over the Fermi surface are at 300 K, without spin–orbit coupling. The plasma frequency is Drude's, unscreened. All electrons are taken to have one mean free path λ, which isn't calculated. Correlations that make electrons heavier are left out."], "values": {"plasma_frequency_eV": 3.77, "rms_fermi_velocity_1e5_m_per_s": 5.38, "resistivity_times_mean_free_path_1e-16_ohm_m2": 19.9, "lowest_plasma_frequency_eV": 3.25, "highest_plasma_frequency_eV": 4.55, "resistivity_times_mean_free_path_along_best_axis_1e-16_ohm_m2": 13.8, "resistivity_times_mean_free_path_along_worst_axis_1e-16_ohm_m2": 27.2}, "structure": {"cell": {"a": 4.682, "b": 8.065, "c": 15.754}, "sites": [["Ca", "2a", 0, 0, 0], ["Ca", "4j", 0.5, 0, 0.3778], ["Mg", "8l", 0, 0.3081, 0.3262], ["In", "4h", 0, 0.1852, 0.5], ["In", "4i", 0, 0, 0.222]], "relaxed_in": "r²SCAN", "starting_structure": "a calculated one from the Alexandria database"}, "ground_state": {"method": "r²SCAN", "program": "dft", "energy_above_hull_meV_per_atom": 19, "magnetic_order": "none"}, "notes_on_the_results": {"notes": ["The plasma frequency is 4.55 eV along a, 3.37 along b and 3.25 along c, with a root mean square of 3.77. On their own k-mesh, these sums have 0.51 states per eV and atom at the Fermi level.", "The resistivity times λ is 13.8 × 10⁻¹⁶ Ω m² along a, 24.2 along b and 27.2 along c, with a harmonic mean of 19.9."]}, "run_times": {"this_property": ["r²SCAN single point with band energies, 9 runs (11 atoms, 160 k-points): from 12 s (bands at 51 k-points) to 92 s (bands at 2,189 k-points) on 16 vCPUs (AMD EPYC), summing to 4.7 min.", "BoltzTraP2, band interpolation and Boltzmann transport, 5 runs (11 atoms, 7 bands): from 4 s (51 irreducible k-points) to 36 s (2,189 irreducible k-points) on 4 vCPUs (AMD EPYC), summing to 59 s.", "Together these used 80 vCPU-minutes."]}}